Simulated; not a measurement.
{"formula": "Sr6RhAu2", "space_group": "P2_1/c", "property": "orbital make-up of the electronic states", "method": {"name": "r²SCAN, with Löwdin's projections of the states", "program": "our DFT code", "known_error": "In our tests on 61 crystals, our DFT code and VASP agreed within 0.05 eV on a centre and 1 point on a share nine times in ten, but another choice of orbitals often changes a share by 10 to 60% of itself, and typically moves a centre by 0.1 eV, or by 0.3 for an early metal's d and 0.7 for a metal's p."}, "notes": ["Our DFT code projects the states on free atoms' orbitals, made orthogonal by Löwdin's method, and our own script averages over energy, so counts and shares are approximate.", "A shell's centre is the mean energy of the middle 80% of its filled states, over all its element's atoms, and its marks are the means around their 10% and 90% points. Its count includes its share of the bonds, so a formally empty shell has one too.", "Energies are from the Fermi level, and states are counted down to −12 eV. A shell may have gaps between its marks, so its centre is a mean and needn't be a level. Weight in a distant band can pull a mark far out, and the centre too.", "Densities of states are of both spins, and are converged to about 5%, except beside narrow peaks and in dips. Those at the Fermi level are averaged over about 0.1 eV, so beside a steep edge they take in its tail.", "The rest of the states lies in shells that aren't named, such as most elements' outer s, or in no orbital, as between the atoms. Most metals' empty p shells aren't projected on, so their neighbours' counts and shares take in part of that weight.", "The empty d shell of Sr is projected on for the shares, and not for the counts.", "The d shell of Sr is wide enough to take in part of the neighbours' states, so its weight at the Fermi level can be too high.", "These states are calculated without spin–orbit coupling, which would split Au 5d."], "structure": {"cell": {"a": 7.445, "b": 8.189, "c": 13.018, "beta": 122.86}, "sites": [["Sr", "4e", 0.0897, 0.0474, 0.2437], ["Sr", "4e", 0.2357, 0.6888, 0.0719], ["Sr", "4e", 0.3871, 0.1701, 0.0656], ["Rh", "2a", 0, 0, 0], ["Au", "4e", 0.3032, 0.1143, 0.753]], "relaxed_in": "r²SCAN", "starting_structure": "a calculated one from the Alexandria database"}, "values": {"filled_shells": {"Rh 4d": {"electrons_per_atom": 9.2, "centre_eV": -1.81, "lower_mark_eV": -2.0, "upper_mark_eV": -1.5}, "Au 5d": {"electrons_per_atom": 9.9, "centre_eV": -4.6, "lower_mark_eV": -4.7, "upper_mark_eV": -4.5}}, "states_at_the_fermi_level_per_eV_per_atom": 0.54, "mean_states_per_eV_per_atom_in_ranges_from_the_fermi_level": {"−1.5 to 0 eV": 0.51, "−0.3 to 0 eV": 0.47, "0 to 0.3 eV": 0.64, "0 to 1.5 eV": 0.9}, "shares_at_the_fermi_level_percent": {"Sr 4d": 61, "Rh 4d": 3, "Au 5d": 1, "the rest": 35}, "states_at_the_fermi_level_per_eV_per_atom_of_its_element": {"Sr 4d": 0.5, "Rh 4d": 0.13, "Au 5d": 0.022}}, "ground_state": {"method": "r²SCAN", "program": "our DFT code", "energy_above_hull_meV_per_atom": 10, "magnetic_order": "none"}, "notes_on_the_results": {"notes": ["Within 1.5 eV of the Fermi level the density of states, per eV and atom and averaged over about 0.1 eV, is highest (1.30) at the upper end of that range. Within 1.5 eV of the Fermi level it is lowest (0.38) at −1.15 eV."]}, "run_times": {"this_property": ["Our DFT code, r²SCAN single point with density of states, 2 runs (18 atoms, 100 k-points, 432-point k-mesh for the density of states): 1.8 to 2.8 min each on 16 vCPUs (Intel Xeon).", "Of these, the runs added for the analysis of the shells (methods run: r²SCAN) used 29 vCPU-minutes.", "Of these, the runs added for the analysis of the Fermi level (methods run: r²SCAN) used 45 vCPU-minutes.", "A calculation may also rest on runs that weren't added for it."]}}